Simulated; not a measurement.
{"formula": "KCu3S2", "space_group": "C2/m", "property": "the band gap in the modified Becke–Johnson potential, a semilocal stand-in for a hybrid", "method": {"name": "the mBJ potential, starting from the crystal as relaxed in r²SCAN", "program": "VASP 6.6.1", "run_in": "mBJ", "in_general": "Tran and Blaha's potential (2009) is made for gaps. It is self-consistent on the ground state's structure and magnetic order, without spin–orbit coupling. In our tests against measured gaps, it erred by 0.2 eV without bias for 29 common s–p semiconductors, where r²SCAN was 0.55 too low. mBJ averaged 0.7 too low for wide-gap insulators, 0.4 for empty d shells and 1.3 for copper(I). Open d shells can be far off. VASP gives the potential and its levels, and our own scripts find the band edges.", "caveats": ["The authors of mBJ fitted its two parameters to the measured band gaps of 23 solids, and this crystal may have been among them."]}, "structure": {"cell": {"a": 14.52, "b": 3.869, "c": 8.246, "beta": 113.04}, "sites": [["K", "4i", 0.1338, 0, 0.0434], ["Cu", "4i", 0.0649, 0, 0.4115], ["Cu", "4i", 0.31, 0, 0.5799], ["Cu", "4i", 0.4061, 0, 0.3614], ["S", "4i", 0.1935, 0, 0.691], ["S", "4i", 0.4774, 0, 0.7589]], "relaxed_in": "r²SCAN", "starting_structure": "a measured one from the Crystallography Open Database"}, "values": {"band_gap_in_mBJ_in_eV": 1.37, "excess_of_the_least_direct_gap_over_the_band_gap_in_mBJ_in_eV": 0.03}, "notes_on_the_results": {"notes": ["Band gap in mBJ, by VASP, on the structure that r²SCAN gave: 1.37 eV, indirect, from the zone-boundary point k = (1, 0, −0.5) to Γ. The least direct gap is 1.40 eV, at Γ. Here k is in the reciprocal axes of the conventional cell.", "The potential's strength c, which follows from the cell's mean of |∇ρ|/ρ, is 1.29. Becke and Johnson's own potential has c = 1.", "Band gap in r²SCAN itself, by our DFT code in the ground state: 0.77 eV, indirect, from the zone-boundary point k = (1, 0, −0.5) to Γ."]}, "run_times": {"this_calculation": ["VASP, mBJ ground state and band-edge search (12 atoms, 96 k-points): 5.5 min on 16 vCPUs (AMD EPYC)."]}}